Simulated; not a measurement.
{"title": "A matched pair for the selective deposition of Si: SiCl₄, with no inhibitor, on bare Si and on Si₂N₂O", "precursor": "SiCl₄ [silicon tetrachloride]", "series": ["Selective deposition: each precursor, with no inhibitor, on two surfaces. The first is bare Si(100), with buckled dimers (p(2×2)), and the second is amorphous Si₂N₂O with 1.7 NH₂, 3.4 OH and 3.4 NH per nm²", "Selective deposition: SiCl₄ [silicon tetrachloride], with no inhibitor, on two surfaces. The first is bare Si(100), with buckled dimers (p(2×2)), and the second is each member in turn"], "method": "Plane-wave PAW DFT, on periodic slabs. Learned potentials quenched any glass and proposed the poses and paths, and r²SCAN+rVV10 refined the lowest, so it gives the structures, bond lengths and charges. The other functionals' energies are single points on those structures, with hybrids only where the slab has a gap. A lower pose or path may exist, and only a few sorts of first reaction were searched.", "known_errors": "Such calculations failed our test of whether they predict a measured selectivity. A kinetic rule, which we fixed beforehand, turned their energies into a call of growth on one surface, on the other, or with no selectivity. It was right for 22 of 50 published cases (44%), where always saying “no selectivity” is right for 25. Of the 25 selective cases it got 6 and had 3 backwards, and it called 9 of the other 25 selective. Where all the functionals agreed it was right for 19 of 38. On 24 further cases it got 11, as does that same guess. This tests the slabs, the energies and that rule together, and says nothing of any one energy's accuracy. The simpler comparisons of rates that are given here weren't tested themselves, and neither they nor the methods' agreement should be read as a forecast of whether or where a film grows. Each surface is one small, ideal patch, which is taken to stay as it is. A rate is that of the most reactive site that was found, however scarce, so a face with few such sites can seem as reactive as one with many. Steps, grain boundaries, dirt, later reactions, the precursor's decomposition in the gas and the growth of nuclei are left out, so a ratio of first steps' rates isn't a film's selectivity. This method's transition states missed our check against measurements: r²SCAN+rVV10 put 18 of 19, mostly of small molecules on silicon and metals, lower against the gas than experiments do, and was off by 0.38 eV on average (76% of their mean size, or 3.7 decades in a rate at 250 °C), and rev-vdW-DF2 by 0.30 eV (59%). A second check judged r²SCAN+rVV10's mean errors by pass marks that we fixed beforehand. Its measurements are mostly of small molecules, and its desorptions mostly of weakly bound ones, near 200 K. The 55 free-energy barriers to desorption from metals were 22% off, mostly too high, which passes, but is no better than guessing one value for all (rev-vdW-DF2 was 30% off, mostly too low, and misses). Without Au and Ag r²SCAN+rVV10's error is 32%, which would miss. The 31 on bare oxides and graphite were 18% off, which passes (rev-vdW-DF2 was 29% off, and misses). The 20 prefactors of desorption were 1.5 decades off, mostly too high, which only just passes, but is no better than guessing one value for all. The 16 free-energy barriers to a first reaction on metals were 26% off, mostly too low, which misses (rev-vdW-DF2 was 26% off, mostly too low, and misses). The 14 free-energy barriers to a layer's decomposition on metals were 51% off, mostly too high, which misses, and is no better than guessing one value for all (rev-vdW-DF2 was 50% off, and misses). The worst was four times too high, in a perfect layer that left its fragments no free site, and 3 more layers gave no value. The 10 chances that a precursor reacts at a collision were 4.2 decades off, too high in 8, which misses, and is no better than guessing one value for all (rev-vdW-DF2 was 4.0 decades off, too high in 8, and misses). About half of those references are our estimates from the dose that saturates a face, whereas the calculation is for its best site. The 12 chances that H₂ or CH₄ reacts at a collision with a metal were 1.6 decades off, too high in 12, which passes (rev-vdW-DF2 was 1.0 decades off, too high in 10, and passes). The 43 full layers' densities were 27% off, which misses. On metals the outcome was right for 42 of 43 molecules that react on heating, and 18 of 27 that leave whole, which misses. Another 5 of its slowest cases hadn't ended. No rate was checked for a precursor of Mo, Ru or Hf, on a native oxide, or for any precursor on a layer. The Si₂N₂O slab isn't in its lowest form. The values here count from the slab as it was prepared, unless they say otherwise.", "definitions": "Energies are electronic ones, in eV, with no zero-point term. A binding energy, a top and a reaction energy count from the surface and the molecule apart, and are negative where they lie lower. A reaction's top is its highest saddle, or what stands in for one, and its products may lie higher still. Its barrier is that top above the whole molecule's bound state, as it's given. No barrier was searched between that state and the gas or a path's start, so the desorption barrier is taken as the binding's size. A reaction's values are those of the site where its path was followed, and its product may lie lower at another. A table of the fastest reaction's rates takes each method's own fastest at each temperature. A star marks what is bound to the surface, and ·H a molecule or ligand that has taken up a hydrogen.", "rates": {"about": "Rates are by transition-state theory, from each named method's energies on r²SCAN+rVV10's structures, with a value for each temperature. The spread is the range of the methods' logarithms. rev-vdW-DF2 and optB88-vdW are close kin, so their agreement shows little. Gases are ideal, with their translation, rigid rotation, symmetry number and spin. Calculated vibrations are r²SCAN+rVV10's harmonic ones, of the whole molecule and of the surface's light atoms that it engages. A small imaginary one counts as real, and any under 50 cm⁻¹ is raised to that. Estimated vibrations come from a rule of ours, which turns a gas's rigid motions into soft vibrations and is fitted to calculated ones, so their prefactors are only typical ones. On 919 calculated states, most of them outside that fit, it misses the free energy's thermal part by 12% on average (about 13-fold in a rate at 280 °C), and by far more with bulky ligands, so it's shifted to match a like calculated state where there is one. Every site is taken to cover 0.2 nm², to match the calculated one, to ignore its neighbours and to trap each molecule that strikes it while it's empty. Desorption follows from that by detailed balance. “At once” marks a constant over kT/h, about 10¹³ s⁻¹, where this theory fails and no spread is given. A reaction's rate is how fast an unreacted site is converted for good, if that were its only reaction. A product can fall back until its by-product leaves, or until a further step uses it up, which is assumed to take a second. Only the time that a site spends unreacted is counted, so a rate can exceed that step's. The rate includes the wait for a molecule, so it can't exceed the collisions, and methods that all reach that limit may still differ on the barrier. Tunnelling, other conformers and a weakly bound molecule's free gliding are left out, so the spread isn't the whole error. These are single steps on an ideal face, and not rates of growth.", "celsius": [400, 500, 600], "pressures_Pa": {"precursor": 10}}, "surfaces": {"bare Si": {"is": "bare Si(100), with buckled dimers (p(2×2))", "note": "The p(2×2) buckling stands in for the real face's closely related c(4×2).", "slab's_band_edges_from_the_vacuum_eV": {"r²SCAN+rVV10": {"highest_filled": -5.35, "lowest_empty": -4.9}, "HSE06-D3(BJ)": {"highest_filled": -5.51, "lowest_empty": -4.7}}}, "Si₂N₂O": {"is": "amorphous Si₂N₂O with 1.7 NH₂, 3.4 OH and 3.4 NH per nm²", "note": "This is one patch of 1.2 nm² of one glass, whose sites differ from each other and from other patches'. Its top has tetrahedra that share an edge, which may be unusually reactive.", "slab's_band_edges_from_the_vacuum_eV": {"r²SCAN+rVV10": {"highest_filled": -5.58, "lowest_empty": -1.13}, "HSE06-D3(BJ)": {"highest_filled": -6.24, "lowest_empty": -1.03}}}}, "precursor_on_the_clean_surfaces": {"bare Si": {"cell": "1.18 nm², 72 atoms before the gas, 2×2 k-points and 510 eV", "doubts": ["Scissions were searched for within a row of dimers. One across the trough between two rows is given only if a pose fell that way, and its top might be lower, as one molecule's was by 0.25 eV."], "whole_molecule": {"held_by": "no bond or hydrogen bond, going by distances", "shortest_distances_Å": {"its Cl to the face's Si": 3.26}, "binding_energy_eV": {"r²SCAN+rVV10": -0.42, "rev-vdW-DF2": -0.43, "optB88-vdW": -0.55, "HSE06-D3(BJ)": -0.63, "spread": "0.21 eV (50%)"}, "vibrations": "calculated", "desorption": {"log10_rate_constant_per_second": {"r²SCAN+rVV10": ["at once", "at once", "at once"], "rev-vdW-DF2": ["at once", "at once", "at once"], "optB88-vdW": [12.3, 12.7, 13.0], "HSE06-D3(BJ)": [11.7, 12.2, 12.5]}}}, "fastest_reaction_by_r²SCAN+rVV10_at_500_C": {"equation": "SiCl₄ → SiCl₃* + Cl* (one of its paths)", "doubts": ["Some of these results are doubtful; see the notes after them."], "sort": "scission of its Si–Cl bond", "lengths_at_its_top_Å": {"Si–Cl, parting": 2.06, "Si–Si, forming": 2.9, "Cl–Si, forming": 3.98}, "barrier_eV": {"r²SCAN+rVV10": 0.35, "rev-vdW-DF2": 0.3, "optB88-vdW": 0.31, "HSE06-D3(BJ)": 0.34, "spread": "0.05 eV (14%)"}, "top_eV": {"r²SCAN+rVV10": -0.07, "rev-vdW-DF2": -0.13, "optB88-vdW": -0.23, "HSE06-D3(BJ)": -0.28, "spread": "0.21 eV"}, "reaction_energy_eV": {"r²SCAN+rVV10": -2.43, "rev-vdW-DF2": -2.11, "optB88-vdW": -2.31, "HSE06-D3(BJ)": -2.62, "spread": "0.51 eV (21%)"}, "vibrations": "calculated", "log10_prefactor_per_second_at_500_C": 12.2, "notes_on_the_results": {"doubts": ["Another proposed path, which might be lower, came to nothing in DFT."]}}, "other_reactions": [{"equation": "SiCl₄ → SiCl₃* + Cl* (one of its paths)", "r²SCAN+rVV10": {"reaction_energy_eV": -2.58}, "notes_on_the_results": {"doubts": ["No path was found."]}}]}, "Si₂N₂O": {"cell": "1.18 nm², 115 atoms before the gas, 1×1 k-points and 540 eV", "whole_molecule": {"held_by": "no bond or hydrogen bond, going by distances", "shortest_distances_Å": {"its Cl to the face's H": 2.68}, "bader_charge_of_the_bound_molecule_e": 0.01, "binding_energy_eV": {"r²SCAN+rVV10": -0.45, "rev-vdW-DF2": -0.38, "optB88-vdW": -0.55, "HSE06-D3(BJ)": -0.56, "ωB97M-V": -0.49, "spread": "0.18 eV (40%)"}, "vibrations": "calculated", "desorption": {"log10_rate_constant_per_second": {"r²SCAN+rVV10": [13.1, "at once", "at once"], "rev-vdW-DF2": ["at once", "at once", "at once"], "optB88-vdW": [12.3, 12.7, 13.0], "HSE06-D3(BJ)": [12.3, 12.7, 12.9], "ωB97M-V": [12.8, 13.1, "at once"]}}}, "fastest_reaction_by_r²SCAN+rVV10_at_500_C": {"equation": "O–H* + SiCl₄ → O–SiCl₃* + HCl", "sort": "exchange of its Cl with the face's O–H", "lengths_at_its_top_Å": {"O–H, parting": 1.01, "Si–Cl, parting": 2.57, "Si–O, forming": 1.74}, "barrier_eV": {"r²SCAN+rVV10": 0.51, "rev-vdW-DF2": 0.52, "optB88-vdW": 0.53, "HSE06-D3(BJ)": 0.5, "ωB97M-V": 0.53, "spread": "0.03 eV (6%)"}, "top_eV": {"r²SCAN+rVV10": 0.06, "rev-vdW-DF2": 0.14, "optB88-vdW": -0.03, "HSE06-D3(BJ)": -0.06, "ωB97M-V": 0.03, "spread": "0.20 eV"}, "reaction_energy_with_the_by_product_in_the_gas_eV": {"r²SCAN+rVV10": -0.6, "rev-vdW-DF2": -0.53, "optB88-vdW": -0.69, "HSE06-D3(BJ)": -0.73, "ωB97M-V": -0.68, "spread": "0.20 eV (33%)"}, "desorption_barrier_of_the_by_product_eV": "The products lie under 0.1 eV higher apart than where the path ended, which may be a strained state.", "vibrations": "calculated and estimated", "log10_prefactor_per_second_at_500_C": 11.1}, "other_reactions": [{"equation": "N–H* + SiCl₄ → N–SiCl₃* + HCl", "r²SCAN+rVV10": {"top_eV": 0.03, "reaction_energy_with_the_by_product_in_the_gas_eV": -0.1}, "notes_on_the_results": {"doubts": ["At its path's end the HCl has given its proton to another atom, so its desorption energy includes its forming again."]}}, {"equation": "SiCl₄ → SiCl₃* + Cl*", "r²SCAN+rVV10": {"top_eV": 0.18, "reaction_energy_eV": -1.38}, "notes_on_the_results": {"doubts": ["At 500 °C its product mostly falls back."]}}]}}, "comparison": {"about": "These are calculated steps on ideal slabs, and no forecast of whether or where a film grows, even where the methods agree. A rule that we built on such steps called 22 of 50 published cases of selective deposition rightly (44%), where always saying “no selectivity” gets 25. What follows comes from the same states as the rates above. The precursor's uptake is how often an empty site gains it for at least a second. Where the bound molecule stays that long, every collision is assumed to count, less any that a calculated saddle before that state turns back. Otherwise it's the collisions times the chance of its likeliest reaction that leaves its central atom there. It has a range where a product can fall back or carry that atom off, or where the whole molecule, if it ignored its neighbours, would fill most sites but leaves within a second, as the further step that uses that state up takes a second or no time. Where r²SCAN+rVV10 has a by-product leave within that second, its calculated exit is the further step, and gives no range.", "log10_of_the_precursor's_uptake_on_bare Si_over_that_on_Si₂N₂O": {"r²SCAN+rVV10": [1.8, 1.7, 1.6], "rev-vdW-DF2": [2.8, 2.4, "1.2 to 2.4"], "optB88-vdW": [2.3, 2.1, 1.3], "HSE06-D3(BJ)": [2.5, 2.3, 2.1], "spread": [1.0, 0.7, 1.1]}, "at_500_C": "By r²SCAN+rVV10, on bare Si the precursor is taken up by reacting (SiCl₄ → SiCl₃* + Cl* (one of its paths)), at about 10^1 s⁻¹. On bare Si that reaction may have an easier way than the one that is given, so the rate may be too low. On bare Si a reaction whose path wasn't found could be faster. On Si₂N₂O the precursor is taken up by reacting (O–H* + SiCl₄ → O–SiCl₃* + HCl), at about 10^-1 s⁻¹. Its calculated uptake is at least tenfold faster on bare Si by all 4 methods."}, "run_times": {"about": "Measured hours of all the calculations that this pair draws on, most of which other records share. A card is a GPU.", "programs": ["dft", "dft", "PET-MAD-S 1.6.0", "simple-dftd3 1.7"], "r²SCAN+rVV10": {"core_hours": 186.86}, "rev-vdW-DF2": {"core_hours": 8.89}, "optB88-vdW": {"core_hours": 11.24}, "HSE06-D3(BJ)": {"core_hours": 24.3}, "ωB97M-V": {"core_hours": 70.51, "card_hours": 0.01}, "searches, and other runs": {"core_hours": 56.91, "card_hours": 0.11}}}